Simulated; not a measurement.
{"formula": "ScZr2Ni9", "space_group": "R-3m", "property": "magnetic ground state among collinear orders", "method": {"name": "r²SCAN", "program": "dft", "known_error": "On metals of V to Ni other than oxides and halides in our tests, it told rightly whether a magnet has a net moment or is an antiferromagnet in 82 of 96, made strong magnets' net moments 14% too large on average, and gave moments to 13 of 22 that have no magnetic order. Its competing phases and elements may have used any of our builds. Put on one zero, their energies agreed within 0.13 meV per atom in nine of ten, but about one magnetic run in fifty ended in another state."}, "notes": ["The moments are spins alone, and a site's is that within a sphere whose radius is about 0.4 of its atom's shortest bond.", "A label such as Ni1 counts that element's sites, in the structure's order.", "Moments that are too large can reverse the polarisation's sign, as they do in iron.", "In our tests r²SCAN made most magnetic metals' net moments too large, a few by over half. A weak moment can be several times too large, and even a large one may not be real."], "caution": "Some of these results are doubtful; see the notes after them.", "values": {"magnetic_order": "ferromagnetic", "kind_of_order_is_decided_in_this_method": false, "net_moment_μB_per_formula_unit": 0.61, "magnetisation_T": 0.045, "site_moments_μB": {"Sc": -0.03, "Zr": -0.04, "Ni1": 0.08, "Ni2": 0.11, "Ni3": 0.1}, "spin_polarisation_at_fermi_level_percent": -44, "list_of_orders": [{"order": "parallel spins", "energy_meV_per_magnetic_atom": 0}, {"order": "no moments", "energy_meV_per_magnetic_atom": 0.5}]}, "structure": {"cell": {"a": 4.791, "c": 23.595}, "sites": [["Sc", "3a", 0, 0, 0], ["Zr", "6c", 0, 0, 0.1373], ["Ni", "3b", 0, 0, 0.5], ["Ni", "6c", 0, 0, 0.3337], ["Ni", "18h", 0.1648, 0.8352, 0.2495]], "relaxed_in": "r²SCAN", "starting_structure": "a calculated one from the Alexandria database"}, "ground_state": {"method": "r²SCAN", "program": "dft", "energy_above_hull_meV_per_atom": 52}, "notes_on_the_results": {"notes": ["By their coarse meshes of k-points, the list's energies can be several meV off.", "The polarisation is averaged over about 0.1 eV, and is negative since it favours the minority spin.", "Another structure of this formula, one from Alexandria in space group P4/mmm, lies 25 meV per atom below the crystal.", "The magnetic order is undecided, since the lowest states are too close to rank with confidence. One of them has no moments, and the values are for another. DFT often gives a metal weak moments that the real one lacks, so this one's may not be real.", "This is the lowest state found from 11 collinear starts. The list's distances and energies, per Ni, are from rougher runs with fewer k-points, on the structure relaxed from parallel spins. With the two compared states relaxed and with the full k-points, the best other state lies 0.4 meV per Ni higher."]}}